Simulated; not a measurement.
{"formula": "CsV2O4(IO3)3", "space_group": "Ima2", "property": "electric field gradients and quadrupole couplings", "method": {"name": "r²SCAN", "program": "dft", "known_error": "In our tests on 74 crystals, 83 quadrupole couplings of various elements lay typically 10% from the measured ones, and within 25% four times in five, though small ones can be far off."}, "notes": ["The gradients are for atoms at rest. Vzz is the tensor's principal value of largest size. A coupling is the size of eQVzz/h, for the isotope's tabulated quadrupole moment Q (Stone, IAEA, INDC(NDS)-0833, 2021). A site's number counts its element's sites in the structure's order.", "Spin–orbit coupling is left out, which can move the gradients at and beside I. In our tests it moved some heavy elements' by next to nothing, and Bi's in Bi₂Se₃ by over half.", "The remaining notes are on the crystal's structure and ground state.", "The gap in r²SCAN is typically 20 to 30% too narrow, by our tests."], "caution": "Some of these results are doubtful; see the notes after them.", "structure": {"cell": {"a": 13.883, "b": 10.477, "c": 8.155}, "sites": [["Cs", "4b", 0.25, 0.1087, 0.0002], ["V", "8c", 0.129, 0.0169, 0.492], ["I", "4b", 0.25, 0.7312, 0.2198], ["I", "8c", 0.0075, 0.2446, 0.2661], ["O", "4a", 0, 0, 0.5299], ["O", "4b", 0.25, 0.5134, 0.9119], ["O", "4b", 0.25, 0.6718, 0.4256], ["O", "8c", 0.0198, 0.1662, 0.9524], ["O", "8c", 0.0979, 0.6454, 0.8082], ["O", "8c", 0.1041, 0.123, 0.3005], ["O", "8c", 0.1517, 0.1276, 0.6227], ["O", "8c", 0.1491, 0.6286, 0.1467]], "relaxed_in": "r²SCAN", "starting_structure": "a measured one from the Crystallography Open Database"}, "values": {"sites": {"Cs": {"Vzz_1e21_V_per_m2": 5.28, "asymmetry": 0.19, "isotope": "133Cs", "quadrupole_coupling_size_MHz": 0.438, "highest_NQR_line_MHz": 0.094}, "V": {"Vzz_1e21_V_per_m2": 7.1, "asymmetry": 0.92, "isotope": "51V", "quadrupole_coupling_size_MHz": 8.93, "highest_NQR_line_MHz": 1.74}, "I1": {"Vzz_1e21_V_per_m2": -58.9, "asymmetry": 0.4, "Vzz_axis": "at 48° to its shortest bond (to O)", "isotope": "127I", "quadrupole_coupling_size_MHz": 979, "highest_NQR_line_MHz": 285}, "I2": {"Vzz_1e21_V_per_m2": -56.9, "asymmetry": 0.36, "Vzz_axis": "at 55° to its shortest bond (to O)", "isotope": "127I", "quadrupole_coupling_size_MHz": 946, "highest_NQR_line_MHz": 277}, "O1": {"Vzz_1e21_V_per_m2": 2.73, "asymmetry": 0.29, "isotope": "17O", "quadrupole_coupling_size_MHz": 1.69, "highest_NQR_line_MHz": 0.498}, "O2": {"Vzz_1e21_V_per_m2": -5.16, "asymmetry": 0.15, "isotope": "17O", "quadrupole_coupling_size_MHz": 3.19, "highest_NQR_line_MHz": 0.953}, "O3": {"Vzz_1e21_V_per_m2": 14.5, "asymmetry": 0.06, "isotope": "17O", "quadrupole_coupling_size_MHz": 8.96, "highest_NQR_line_MHz": 2.69}, "O4": {"Vzz_1e21_V_per_m2": 13.5, "asymmetry": 0.1, "isotope": "17O", "quadrupole_coupling_size_MHz": 8.37, "highest_NQR_line_MHz": 2.51}, "O5": {"Vzz_1e21_V_per_m2": 13.5, "asymmetry": 0.34, "isotope": "17O", "quadrupole_coupling_size_MHz": 8.38, "highest_NQR_line_MHz": 2.46}, "O6": {"Vzz_1e21_V_per_m2": 14.1, "asymmetry": 0.28, "isotope": "17O", "quadrupole_coupling_size_MHz": 8.71, "highest_NQR_line_MHz": 2.58}, "O7": {"Vzz_1e21_V_per_m2": 1.82, "asymmetry": 0.68, "isotope": "17O", "quadrupole_coupling_size_MHz": 1.13, "highest_NQR_line_MHz": 0.314}, "O8": {"Vzz_1e21_V_per_m2": 14.2, "asymmetry": 0.43, "isotope": "17O", "quadrupole_coupling_size_MHz": 8.79, "highest_NQR_line_MHz": 2.55}}}, "ground_state": {"method": "r²SCAN", "program": "dft", "energy_above_hull_meV_per_atom": 0, "magnetic_order": "none"}, "notes_on_the_results": {"notes": ["By Löwdin's projections, I1's p orbital along the axis of Vzz holds 1.11 electrons, and the two across it 0.83 each on average; I2's p orbital along the axis of Vzz holds 1.15 electrons, and the two across it 0.83 each on average. These counts move charge from anions to cations, so they compare only between sites with like neighbours, and to about 0.03 electron. In our tests such counts followed large changes of a gradient, but not always those of about 10%.", "Where the asymmetry is near 1, Vzz's sign and axis say little."]}, "run_times": {"this_property": ["r²SCAN single point with electric field gradients (38 atoms, 72 k-points): 29 s on 16 vCPUs (AMD EPYC).", "r²SCAN single point (38 atoms, 72 k-points): 42 s on 16 vCPUs (AMD EPYC).", "Together these used 19 vCPU-minutes."]}}